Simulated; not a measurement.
{"formula": "Cs2AgAuCl6", "space_group": "Fm-3m", "property": "band gap", "method": {"name": "HSE06, without phonons or spin–orbit coupling, but for the values that name the coupling", "program": "dft", "known_error": "In our tests HSE06 closed several narrow gaps, of up to 0.3 eV, and an optical one of 0.75 eV. A zero can also be false where the real crystal has a lower symmetry."}, "notes": ["The calculation keeps the crystal's symmetry, so it could miss a gap that needs orbitals or charges to order, or atoms to pair.", "The remaining notes are on the crystal's structure and ground state.", "A real form can lie above another if it is made at high pressure or temperature. DFT can also misrank two forms, as r²SCAN puts rutile above anatase, and hcp Co above bcc."], "caution": "The crystal's structure or ground state is in some doubt; see the notes after the results.", "values": {"band_gap_eV": 0.0, "band_gap_with_spin_orbit_eV": 0.0}, "structure": {"cell": {"a": 10.216}, "sites": [["Cs", "8c", 0.25, 0.25, 0.25], ["Ag", "4a", 0, 0, 0], ["Au", "4b", 0.5, 0.5, 0.5], ["Cl", "24e", 0.2526, 0, 0]], "relaxed_in": "r²SCAN+rVV10", "starting_structure": "a calculated one from the Materials Project"}, "ground_state": {"method": "r²SCAN+rVV10", "program": "dft", "energy_above_hull_meV_per_atom": 32, "band_gap_eV": 0.0, "band_gap_with_spin_orbit_eV": 0.0, "magnetic_order": "none"}, "notes_on_the_results": {"notes": ["When HSE06 is made self-consistent with spin–orbit coupling, there is still no gap.", "The remaining notes are on the crystal's structure and ground state.", "The crystal lies 32 meV per atom above another structure of this formula, a measured one (COD 1010202) in space group I4/mmm.", "In our runs, under 1% of the halogen-rich crystals that began from a measured structure were metals without moments. So the real crystal may distort, split its valences or take moments, and have a gap, though HSE06 seldom opened one in such a metal's own structure."]}, "run_times": {"this_property": ["HSE06 single point with band energies (10 atoms, 4×4×4 k-mesh, bands at 3 k-points): 24 s on 16 vCPUs (AMD EPYC).", "HSE06 single point (10 atoms, 4×4×4 k-mesh): 17 s on 16 vCPUs (AMD EPYC).", "r²SCAN+SOC single point with band energies (10 atoms, 5×5×5 k-mesh, with a search for the band edges over many further k-points): 10 s on 16 vCPUs (AMD EPYC).", "HSE06+SOC single point (10 atoms, 4×4×4 k-mesh): 1.9 min on 16 vCPUs (AMD EPYC).", "r²SCAN single point, 2 runs (10 atoms): 8 s (4×4×4 k-mesh) and 11 s (7×7×7 k-mesh) on 4 vCPUs (AMD EPYC).", "r²SCAN single point with band energies (10 atoms, 6×6×6 k-mesh, bands at 47 k-points): 16 s on 4 vCPUs (AMD EPYC).", "Together these used 46 vCPU-minutes."]}}